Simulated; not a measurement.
{"fragment": "CH3C(CH2)CH3", "formula": "C4H8", "face": "θ-CuAl₂(001)", "about": "Part of a network of reactions for the thermal atomic layer deposition of CuAl2 on itself. The slab was cut from the crystal at rev-vdW-DF2's lattice (a = 6.044, c = 4.870 Å), and is 7.1 Å thick, with its lowest 55% of atoms held and Al outermost. In rev-vdW-DF2 it had the lowest surface energy of 29 endings of 9 low-index faces that aren't polar, each in its smallest cell, at chemical potentials midway between those of the film's equilibria with its two neighbouring solids. In rev-vdW-DF2's tests of this slab with Cl, CO and an adatom, a finer k-mesh than the energies' moved an energy of adsorption by up to 0.07 eV (5.8%), a wider cell (where the site was the same) by 0.02 eV (1.8%), and more held layers by 0.10 eV (8.0%), where the percentages are of those energies' mean size. The film is taken to be this form of the crystal, though it may grow in another, or be amorphous.", "method": "Plane-wave PAW DFT. rev-vdW-DF2 made the structures and vibrations, from starts that learned potentials proposed, and r²SCAN+rVV10, optB88-vdW and RPBE are single points on those structures. optB88-vdW is close kin to rev-vdW-DF2, so their agreement shows little, and RPBE has no dispersion, so it binds large fragments too weakly. A star marks what is adsorbed. Each fragment is alone in its cell on a clean face, where a film that grows is crowded and rough. Energies are electronic, with no zero-point energy unless they say so. The slab is Al64Cu24, with its lowest 48 atoms held, in a cell of 1.46 nm² by 25 Å, with a dipole correction. Its k-mesh is 3×3 for structures and 3×3 for energies, which are extrapolated from a Gaussian smearing of 0.2 eV. Each energy had a search for lower electronic states. rev-vdW-DF2's also tested for a magnet, and the other methods have spin only where it found one. Free molecules and solids were relaxed in rev-vdW-DF2 too, in cells and meshes of their own, and each method has one cutoff for them and the slab. Atoms count as bonded within 1.22 times the sum of their covalent radii plus 0.1 Å, and hollows of different stacking aren't told apart. Wavenumbers are with the slab held still, so by the reduced mass the stretch of a bond to one of its atoms is too low, by up to about half where that atom is much the lighter.", "search": "The learned potential PET-MAD relaxed 112 starts, which were made by docking it at random sites. It then tried 64 changes to the lowest. Another learned potential relaxed 144 more starts. DFT relaxed 4 of the proposed structures.", "known_errors": ["Against 9 binding energies of H, O and small molecules on Ru, Rh and Ir, derived from measurements, the mean absolute error was 0.33 eV (29% of the mean size) in rev-vdW-DF2, 0.49 (43%) in r²SCAN+rVV10, 0.33 (29%) in optB88-vdW and 0.29 (25%) in RPBE. In rev-vdW-DF2, all of them were too strong. RPBE's error is mostly that of NH₃ and two alkanes, which it binds too weakly or not at all. In rev-vdW-DF2, 7 differences between them of over 0.2 eV (0.61 on average) were 25% off, and 100% had the right sign. So rev-vdW-DF2 missed our pass mark (0.2 eV and 25%, with differences under 50% off and 85% right in sign). Trends between faces are barely tested. No measured case had a halogen, a precursor or a large ligand, or was on Mo or a compound.", "A random 75 early fragments were searched again, about three times as hard and from another seed. In rev-vdW-DF2 that found a state over 0.1 eV lower (3% of a mean formation energy) in 6 of them, by at most 0.8 eV. The larger ones among them had had about 50 to 65 starts on PET-MAD, where later ones have 112."], "adsorption_energy_eV": {"reaction": "CH3C(CH2)CH3(g) → CH3C(CH2)CH3*", "rev-vdW-DF2": -0.97, "r²SCAN+rVV10": -1.15, "optB88-vdW": -1.04, "RPBE": -0.12, "range": "1.03 eV, 126% of their mean size (0.18 eV without RPBE)", "signs": "agree"}, "formation_energy_eV": {"reaction": "4 CH4(g) → CH3C(CH2)CH3* + 4 H2(g)", "rev-vdW-DF2": 2.32, "r²SCAN+rVV10": 2.55, "optB88-vdW": 2.23, "RPBE": 3.56, "range": "1.33 eV, 50% of their mean size (0.32 eV without RPBE)", "signs": "agree"}, "desorption": {"about": "Whole, by detailed balance with an ideal gas, assuming that every collision sticks with no barrier, on 15 sites a nm². It may react sooner. The adsorbate's atoms vibrate harmonically on a rigid slab, with imaginary modes and those under 50 cm⁻¹ raised to that, which understates the entropy of what is loosely bound.", "°C": [200, 300, 400], "rev-vdW-DF2_zero_point_change_on_adsorbing_eV": -0.01, "free_energy_of_adsorption_at_10_Pa_eV": {"rev-vdW-DF2": [0.33, 0.6, 0.87], "r²SCAN+rVV10": [0.15, 0.42, 0.69], "optB88-vdW": [0.26, 0.53, 0.8]}, "log10_rate_constant_per_s": {"rev-vdW-DF2": [7.5, 9.3, 10.4], "r²SCAN+rVV10": [5.6, 7.7, 9.1], "optB88-vdW": [6.8, 8.6, 9.9], "range": [1.9, 1.6, 1.3]}, "unbound_at_this_structure_or_too_weakly_bound_for_a_rate_in": ["RPBE"]}, "in_rev-vdW-DF2": {"bonded": "C to 1 Al (×2)", "bonds_to_the_slab_Å": {"C1–Al(s)": [2.02], "C4–Al(s)": [2.04]}, "own_bonds_Å": {"C1–C4": 1.55, "C4–C5": 1.54, "C4–C9": 1.53}, "bader_charge_e": -1.37, "bader_charges_e": {"C1": -0.67, "C4": -0.54, "C5": 0.01, "C9": 0.02}, "work_function_eV": {"clean": 4.06, "with_it": 4.03}, "largest_move_of_a_slab_atom_Å": 0.53, "wavenumbers_cm-1": "65 90 140 194 214 261 278 322 369 425 562 585 793 904 929 976 1007 1039 1109 1138 1182 1337 1355 1370 1399 1421 1431 1434 2851 2860 2879 2900 2906 2943 2965 2967", "poses_and_their_eV_above_it_on_the_structures_mesh": [["C to 1 Al (×2)", 0.0], ["C to 1 Al (×2)", 0.15], ["C to 2 Al; C to 1 Al", 0.26]], "structure_Å": "C1 0.00 0.00 1.96; H2 0.78 -0.04 2.75; H3 -0.64 -0.89 2.13; C4 -0.85 1.29 2.12; C5 -2.07 1.01 3.02; H6 -2.67 1.92 3.19; H7 -2.74 0.25 2.58; H8 -1.74 0.63 4.00; C9 -0.01 2.38 2.78; H10 0.30 2.07 3.79; H11 -0.54 3.34 2.86; H12 0.93 2.58 2.22; Al(s) 0.86 -0.44 0.19; Al(s) -1.51 1.92 0.29"}, "run_times": ["a search for a fragment's poses with the learned potential PET-MAD (100 atoms): 383 s on 16 vCPUs (AMD EPYC).", "relaxations with a learned potential, and not DFT (100 atoms): 21 s on one shared H100.", "rev-vdW-DF2 relaxation of a slab, 5 runs (88 to 100 atoms): 45 to 174 s each on 16 vCPUs (AMD EPYC, Intel Xeon).", "rev-vdW-DF2 single point on a slab, with a search for lower electronic states, 3 runs (88 to 100 atoms): 29 to 608 s each on 16 vCPUs (AMD EPYC, Intel Xeon).", "r²SCAN+rVV10 single point on a slab, with a search for lower electronic states, 2 runs (88 to 100 atoms): 112 to 149 s each on 16 vCPUs (AMD EPYC).", "optB88-vdW single point on a slab, with a search for lower electronic states, 2 runs (88 to 100 atoms): 32 to 64 s each on 16 vCPUs (AMD EPYC).", "RPBE single point on a slab, with a search for lower electronic states, 2 runs (88 to 100 atoms): 34 to 45 s each on 16 vCPUs (AMD EPYC).", "rev-vdW-DF2 force constants of an adsorbate by finite differences in the DFT code, 2 runs (100 atoms): 979 to 3,732 s each on 16 vCPUs (AMD EPYC, Intel Xeon)."]}